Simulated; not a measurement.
{"formula": "Ir6ZnGa5", "space_group": "Immm", "property": "Bader charges", "method": {"name": "r²SCAN, with Bader's analysis of the density", "program": "our DFT code", "known_error": "In our tests on over 100 crystals, our DFT code's and VASP's mean charges of an element differed by 0.01 e in the median, and by about 0.3 e at most, in perchlorates, where our DFT code's match a calculation with all the electrons."}, "notes": ["A Bader charge is not an oxidation state: in a salt it's usually smaller, and in an alloy it also counts how the atoms share the space.", "Our own script averages the atoms' charges, and gives any maximum of the density on a bond between two like atoms of a non-metal or metalloid to those atoms.", "Electrons between the atoms, as in an electride, count as an atom's unless the density has a maximum there.", "The values leave out spin–orbit coupling."], "structure": {"cell": {"a": 4.266, "b": 6.04, "c": 12.801}, "sites": [["Ir", "4g", 0, 0.2543, 0], ["Ir", "8l", 0, 0.248, 0.3316], ["Zn", "2b", 0, 0.5, 0.5], ["Ga", "2c", 0.5, 0.5, 0], ["Ga", "4i", 0, 0, 0.1632], ["Ga", "4j", 0.5, 0, 0.3329]], "relaxed_in": "r²SCAN", "starting_structure": "a calculated one from the Alexandria database"}, "values": {"mean_charges_e": {"Ir": -0.86, "Zn": 0.68, "Ga": 0.9}, "mean_basin_volumes_Å3": {"Ir": 17.9, "Zn": 9.5, "Ga": 9.6}}, "ground_state": {"method": "r²SCAN", "program": "our DFT code", "energy_above_hull_meV_per_atom": 0, "magnetic_order": "none"}, "repeats": [{"of": "Bader's analysis", "report": ["The program critic2 divided VASP's r²SCAN density of our DFT code's structure among the atoms by Bader's method.", "Bader charges, in e, as each element's mean: Ir −0.86, Zn +0.68 and Ga +0.90."]}], "notes_on_the_results": {"notes": ["The remaining notes are on the crystal's structure and ground state.", "Spin–orbit coupling takes the ground state's density of states at the Fermi level from 0.15 to 0.12 per eV per atom."]}, "run_times": {"this_property": ["Our DFT code, r²SCAN single point with Bader charges (12 atoms, 540 k-points): 37 s on 4 vCPUs (AMD EPYC)."]}}